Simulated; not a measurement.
{"series": "Wet etching by HF, with 2 further water molecules: Si–H, with H or SiH₃ on the centre", "what_changes": "the number of SiH₃ groups on the centre", "about": "These values are gathered from the members' own records, and the series may have further members that aren't given here. A pair of members is compared in the methods that have both. The methods disagree on it if two put it in opposite orders, each by more than any stated margin, and it's otherwise too close to tell if one is within that margin. Signs are counted likewise. A percentage is null where the mean size is within the margin. Agreement between methods doesn't show that they're right.", "quantities": [{"quantity": "the free-energy barrier at 25 °C, in kJ/mol, as the largest rise from the separate reactants, their complex or an intermediate", "methods_and_checks": ["Each cluster is a free molecule, whose name gives the bond that breaks after a dash, or as atoms 1 and 2 of its SMILES, and one step's rate isn't a film's etch rate. The functionals' values are def2-TZVPD single points by PySCF 2.15.1, in SMD water unless another continuum is named, on B3LYP-D4's structures, which a learned potential proposed, and with B3LYP-D4's vibrations. Any CCSD(T) is Psi4 1.11's DLPNO, with MP2's correction to the basis limit and ωB97M-V's solvation. The separate reactants are the cluster alone, and the etchant with its waters, each at 1 mol/L but for water, which is pure. Every method's barrier is along the path whose top is the lowest found by ωB97M-V, though it may start from a minimum beside that path, and every method's highest free energy is on that same path, which needn't be the lowest by the other methods. These calculations missed their check against measurements. ωB97M-V's barriers are 13 kJ/mol (17%) off on average for molecules in water, and order 49 of 53 clearly different pairs rightly, but its differences are about as far off as the measured ones are large. Against films' etch rates it's 27 kJ/mol (30%) off for Si, Ge and their compounds, and 44 (54%) too low for metals' oxides. It orders only 24 of 35 clear pairs of films rightly, and wrongly makes nitride faster than silica in dilute HF, and Ge slower than Si in H₂O₂."], "members": [{"member": "SiH(SiH₃)₂–H", "note": "Associative.", "ωB97M-V": 114.8, "PBE0-D3(BJ)": 115.5, "r²SCAN-D4": 110.8, "LC-ωPBE-D3(BJ)": 123.2, "CCSD(T)": 134.4, "ωB97M-V in C-PCM": 139.7}, {"member": "Si(SiH₃)₃–H", "note": "Associative.", "ωB97M-V": 134.1, "PBE0-D3(BJ)": 125.5, "r²SCAN-D4": 113.3, "LC-ωPBE-D3(BJ)": 141.6, "CCSD(T)": 150.0, "ωB97M-V in C-PCM": 148.1}], "agreement": {"margin": 4.0, "all methods": {"on_each_member's_sign": {"agree": 2, "disagree": 0}, "on_each_pair's_order": {"agree": 0, "disagree": 0, "too_close_to_tell": 1}}, "PBE0-D3(BJ) against ωB97M-V": {"on_each_member's_sign": {"agree": 2, "disagree": 0}, "on_each_pair's_order": {"agree": 1, "disagree": 0}, "mean_difference": -3.95, "mean_absolute_difference_as_percent_of_the_mean_size": 3.7, "mean_absolute_difference_in_changes_between_members_as_percent_of_their_mean_size": 48.2}, "r²SCAN-D4 against ωB97M-V": {"on_each_member's_sign": {"agree": 2, "disagree": 0}, "on_each_pair's_order": {"agree": 0, "disagree": 0, "too_close_to_tell": 1}, "mean_difference": -12.4, "mean_absolute_difference_as_percent_of_the_mean_size": 10.0, "mean_absolute_difference_in_changes_between_members_as_percent_of_their_mean_size": 87.0}, "LC-ωPBE-D3(BJ) against ωB97M-V": {"on_each_member's_sign": {"agree": 2, "disagree": 0}, "on_each_pair's_order": {"agree": 1, "disagree": 0}, "mean_difference": 7.95, "mean_absolute_difference_as_percent_of_the_mean_size": 6.4, "mean_absolute_difference_in_changes_between_members_as_percent_of_their_mean_size": 4.7}, "CCSD(T) against ωB97M-V": {"on_each_member's_sign": {"agree": 2, "disagree": 0}, "on_each_pair's_order": {"agree": 1, "disagree": 0}, "mean_difference": 17.8, "mean_absolute_difference_as_percent_of_the_mean_size": 14.3, "mean_absolute_difference_in_changes_between_members_as_percent_of_their_mean_size": 19.2}, "ωB97M-V in C-PCM against ωB97M-V": {"on_each_member's_sign": {"agree": 2, "disagree": 0}, "on_each_pair's_order": {"agree": 1, "disagree": 0}, "mean_difference": 19.4, "mean_absolute_difference_as_percent_of_the_mean_size": 15.6, "mean_absolute_difference_in_changes_between_members_as_percent_of_their_mean_size": 56.5}}}, {"quantity": "the path's highest free energy above the separate reactants at 25 °C, in kJ/mol", "methods_and_checks": ["Each cluster is a free molecule, whose name gives the bond that breaks after a dash, or as atoms 1 and 2 of its SMILES, and one step's rate isn't a film's etch rate. The functionals' values are def2-TZVPD single points by PySCF 2.15.1, in SMD water unless another continuum is named, on B3LYP-D4's structures, which a learned potential proposed, and with B3LYP-D4's vibrations. Any CCSD(T) is Psi4 1.11's DLPNO, with MP2's correction to the basis limit and ωB97M-V's solvation. The separate reactants are the cluster alone, and the etchant with its waters, each at 1 mol/L but for water, which is pure. Every method's barrier is along the path whose top is the lowest found by ωB97M-V, though it may start from a minimum beside that path, and every method's highest free energy is on that same path, which needn't be the lowest by the other methods. These calculations missed their check against measurements. ωB97M-V's barriers are 13 kJ/mol (17%) off on average for molecules in water, and order 49 of 53 clearly different pairs rightly, but its differences are about as far off as the measured ones are large. Against films' etch rates it's 27 kJ/mol (30%) off for Si, Ge and their compounds, and 44 (54%) too low for metals' oxides. It orders only 24 of 35 clear pairs of films rightly, and wrongly makes nitride faster than silica in dilute HF, and Ge slower than Si in H₂O₂."], "members": [{"member": "SiH(SiH₃)₂–H", "ωB97M-V": 114.8, "PBE0-D3(BJ)": 115.5, "r²SCAN-D4": 110.8, "LC-ωPBE-D3(BJ)": 123.2, "CCSD(T)": 134.4, "ωB97M-V in C-PCM": 139.7}, {"member": "Si(SiH₃)₃–H", "ωB97M-V": 134.1, "PBE0-D3(BJ)": 125.5, "r²SCAN-D4": 113.3, "LC-ωPBE-D3(BJ)": 141.6, "CCSD(T)": 150.0, "ωB97M-V in C-PCM": 148.1}], "agreement": {"margin": 4.0, "all methods": {"on_each_member's_sign": {"agree": 2, "disagree": 0}, "on_each_pair's_order": {"agree": 0, "disagree": 0, "too_close_to_tell": 1}}, "PBE0-D3(BJ) against ωB97M-V": {"on_each_member's_sign": {"agree": 2, "disagree": 0}, "on_each_pair's_order": {"agree": 1, "disagree": 0}, "mean_difference": -3.95, "mean_absolute_difference_as_percent_of_the_mean_size": 3.7, "mean_absolute_difference_in_changes_between_members_as_percent_of_their_mean_size": 48.2}, "r²SCAN-D4 against ωB97M-V": {"on_each_member's_sign": {"agree": 2, "disagree": 0}, "on_each_pair's_order": {"agree": 0, "disagree": 0, "too_close_to_tell": 1}, "mean_difference": -12.4, "mean_absolute_difference_as_percent_of_the_mean_size": 10.0, "mean_absolute_difference_in_changes_between_members_as_percent_of_their_mean_size": 87.0}, "LC-ωPBE-D3(BJ) against ωB97M-V": {"on_each_member's_sign": {"agree": 2, "disagree": 0}, "on_each_pair's_order": {"agree": 1, "disagree": 0}, "mean_difference": 7.95, "mean_absolute_difference_as_percent_of_the_mean_size": 6.4, "mean_absolute_difference_in_changes_between_members_as_percent_of_their_mean_size": 4.7}, "CCSD(T) against ωB97M-V": {"on_each_member's_sign": {"agree": 2, "disagree": 0}, "on_each_pair's_order": {"agree": 1, "disagree": 0}, "mean_difference": 17.8, "mean_absolute_difference_as_percent_of_the_mean_size": 14.3, "mean_absolute_difference_in_changes_between_members_as_percent_of_their_mean_size": 19.2}, "ωB97M-V in C-PCM against ωB97M-V": {"on_each_member's_sign": {"agree": 2, "disagree": 0}, "on_each_pair's_order": {"agree": 1, "disagree": 0}, "mean_difference": 19.4, "mean_absolute_difference_as_percent_of_the_mean_size": 15.6, "mean_absolute_difference_in_changes_between_members_as_percent_of_their_mean_size": 56.5}}}, {"quantity": "the free energy of the whole reaction with the neutral reagent, between separate molecules with no explicit water at 25 °C, in kJ/mol", "methods_and_checks": ["Each cluster is a free molecule, whose name gives the bond that breaks after a dash, or as atoms 1 and 2 of its SMILES, and one step's rate isn't a film's etch rate. The functionals' values are def2-TZVPD single points by PySCF 2.15.1, in SMD water unless another continuum is named, on B3LYP-D4's structures, which a learned potential proposed, and with B3LYP-D4's vibrations. Any CCSD(T) is Psi4 1.11's DLPNO, with MP2's correction to the basis limit and ωB97M-V's solvation. The separate reactants are the cluster alone, and the etchant with its waters, each at 1 mol/L but for water, which is pure.", "Against eight measured equilibria, ωB97M-V's net reactions are 28 kJ/mol (109%) too favourable for the four in which HF replaces a borate's OH, and 6 (47%) off on average for the rest.", "Against the NBS tables (Wagman et al., J. Phys. Chem. Ref. Data 11, Suppl. 2, 1982), ωB97M-V in SMD hydrates a lone HF 14 kJ/mol (43%) too weakly, and a water 4 kJ/mol (16%) too strongly, which by itself makes the side with HF too high."], "members": [{"member": "SiH(SiH₃)₂–H", "ωB97M-V": -73.3, "PBE0-D3(BJ)": -63.7, "r²SCAN-D4": -78.0, "LC-ωPBE-D3(BJ)": -67.9, "CCSD(T)": -70.8, "ωB97M-V in C-PCM": -77.9}, {"member": "Si(SiH₃)₃–H", "ωB97M-V": -65.8, "PBE0-D3(BJ)": -56.1, "r²SCAN-D4": -70.6, "LC-ωPBE-D3(BJ)": -60.0, "CCSD(T)": -62.2, "ωB97M-V in C-PCM": -70.2}], "agreement": {"margin": 4.0, "all methods": {"on_each_member's_sign": {"agree": 2, "disagree": 0}, "on_each_pair's_order": {"agree": 1, "disagree": 0}}, "PBE0-D3(BJ) against ωB97M-V": {"on_each_member's_sign": {"agree": 2, "disagree": 0}, "on_each_pair's_order": {"agree": 1, "disagree": 0}, "mean_difference": 9.65, "mean_absolute_difference_as_percent_of_the_mean_size": 13.9, "mean_absolute_difference_in_changes_between_members_as_percent_of_their_mean_size": 1.3}, "r²SCAN-D4 against ωB97M-V": {"on_each_member's_sign": {"agree": 2, "disagree": 0}, "on_each_pair's_order": {"agree": 1, "disagree": 0}, "mean_difference": -4.75, "mean_absolute_difference_as_percent_of_the_mean_size": 6.8, "mean_absolute_difference_in_changes_between_members_as_percent_of_their_mean_size": 1.3}, "LC-ωPBE-D3(BJ) against ωB97M-V": {"on_each_member's_sign": {"agree": 2, "disagree": 0}, "on_each_pair's_order": {"agree": 1, "disagree": 0}, "mean_difference": 5.6, "mean_absolute_difference_as_percent_of_the_mean_size": 8.1, "mean_absolute_difference_in_changes_between_members_as_percent_of_their_mean_size": 5.3}, "CCSD(T) against ωB97M-V": {"on_each_member's_sign": {"agree": 2, "disagree": 0}, "on_each_pair's_order": {"agree": 1, "disagree": 0}, "mean_difference": 3.05, "mean_absolute_difference_as_percent_of_the_mean_size": 4.4, "mean_absolute_difference_in_changes_between_members_as_percent_of_their_mean_size": 14.7}, "ωB97M-V in C-PCM against ωB97M-V": {"on_each_member's_sign": {"agree": 2, "disagree": 0}, "on_each_pair's_order": {"agree": 1, "disagree": 0}, "mean_difference": -4.5, "mean_absolute_difference_as_percent_of_the_mean_size": 6.5, "mean_absolute_difference_in_changes_between_members_as_percent_of_their_mean_size": 2.7}}}]}